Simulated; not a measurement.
{"formula": "Sr2AcGaO5", "space_group": "I4/mcm", "property": "band gap", "method": {"name": "HSE06, without phonons or spin–orbit coupling, but for the values that name the coupling", "program": "dft", "known_error": "In our tests on crystals other than halides to which it gave 4 to 6 eV, HSE06 missed 14 measured band gaps by 0.4 eV on average, nearly always too narrow, and 28 edges of absorption by as much, either way."}, "notes": ["The change that spin–orbit coupling makes to the gap is from HSE06 made self-consistent with it.", "Coordinates of k are in the reciprocal axes of the conventional cell."], "values": {"band_gap_eV": 4.92, "gap_type": "indirect, but nearly direct", "valence_top_at": "zone-boundary point k = (0.5, 0.5, 0)", "conduction_bottom_at": "Γ", "least_direct_gap_eV": 4.94, "least_direct_gap_at": "Γ", "band_gap_with_spin_orbit_eV": 4.92, "gap_type_with_spin_orbit": "direct, or nearly so", "least_direct_gap_with_spin_orbit_eV": 4.92}, "structure": {"cell": {"a": 6.808, "c": 11.42}, "sites": [["Sr", "8h", 0.172, 0.672, 0], ["Ga", "4b", 0, 0.5, 0.25], ["Ac", "4a", 0, 0, 0.25], ["O", "4c", 0, 0, 0], ["O", "16l", 0.1501, 0.6501, 0.3486]], "relaxed_in": "r²SCAN", "starting_structure": "a calculated one from the Alexandria database"}, "ground_state": {"method": "r²SCAN", "program": "dft", "energy_above_hull_meV_per_atom": 1, "band_gap_eV": 4.01, "band_gap_with_spin_orbit_eV": 4.01, "magnetic_order": "none"}, "run_times": {"this_property": ["HSE06 single point with band energies (18 atoms, 3×3×3 k-mesh, bands at 4 k-points): 24 s on 32 vCPUs (Intel Xeon).", "HSE06 single point (18 atoms, 16 k-points): 12 s on 16 vCPUs (AMD EPYC).", "HSE06+SOC single point (18 atoms, 16 k-points): 2.9 min on 32 vCPUs (Intel Xeon).", "Together these used 1.8 vCPU-hours."]}}